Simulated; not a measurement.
{"material": "amorphous Ge₃₉Se₅₃S₈", "family": "infrared chalcogenide glasses", "design": {"base": "Se", "second": "Ge", "second_percent": 39, "third": "S", "third_percent": 8, "fourth": null, "fourth_percent": 0}, "nominal_atomic_percent": {"Ge": 39.0, "S": 8.0, "Se": 53.0}, "method": "One cell of this glass, which learned potentials quenched from the melt and DFT then relaxed. One cell's values scatter about the glass's. The melts were cooled under a load, which was chosen to bring six trial glasses near their measured densities. So fast a quench leaves more disorder than a real glass has, and the composition may really crystallise or unmix. VASP then calculated the cells in r²SCAN+rVV10 at one k-point, without spin. A learned potential proposes how the ions follow a strain or a field, and directions in which it slides are pinned. That can leave one cell's modulus a fifth too high. The moduli are Voigt's averages, an upper bound. Neighbours are counted within 0.4 Å of the sum of their covalent radii but not across four-membered rings, and their means are over the atoms. The mean bond length averages each kind of bond's median. The formation energy is from the elements' crystals and molecules, with no correction. The electrons' responses are plain r²SCAN's. The spectrum is of independent electrons on a finer mesh, with the empty bands raised by HSE06's shift. Tauc's line is fitted where α is 100,000 to 400,000 per cm. The index is at 1550 nm, from that spectrum alone. The index leaves out the defects' absorption, below the Tauc gap or under 0.25 eV in r²SCAN. A nearly gapless cell's index can be a fifth from the others'.", "check_against_measurements": {"summary": "Against measurements on chalcogenide films and glasses, this method's mean error, and its root-mean-square error in a change, were: density 3% low and 4% (32 cases, and 1 with no value); Young's modulus 14% low and 20% (32 cases); index 7% high and 11% (18 cases); dielectric constant κ 4% high and 24% (8 cases, and 2 with no value); Tauc gap 22% low and 29% (27 cases). Over amorphous materials of all sorts, they were 1% high and 2% for 50 bond lengths, and 1% high and 13% for 53 coordination numbers. Between like materials the Tauc gap did no better than predicting no change. There were too few cases to judge dielectric constant κ. No formation energy or thermal conductivity was compared.", "properties": {"density": {"bar": "met", "least_change_taken_as_resolved": "10%"}, "Young's modulus": {"bar": "missed, with an error in a change of 20%, against a bar of 13% and 44% for predicting no change", "least_change_taken_as_resolved": "22%"}, "refractive index": {"bar": "missed, with an error in a change of 11%, against a bar of 3.5% and 22% for predicting no change", "least_change_taken_as_resolved": "13%"}, "mean bond length": {"bar": "missed, with an error in a change of 2.7% among films, against a bar of 2% and 22% for predicting no change", "least_change_taken_as_resolved": "4%"}, "mean coordination number": {"bar": "missed, with an error in a change of 13% (15% among films), against a bar of 10% and 69% for predicting no change", "least_change_taken_as_resolved": "17%"}}, "failed": {"Tauc gap, between like materials": "an error in a change of 29%, against a bar of 9% and 24% for predicting no change"}}, "atoms_in_the_cell": {"Ge": 39, "S": 8, "Se": 53}, "density_g_per_cm3": 4.327, "youngs_modulus_gpa": 24.195, "mean_coordination": 2.78, "mean_bond_length_angstrom": 2.396, "formation_energy_ev_per_atom": -0.185, "static_dielectric_constant": 13.038, "refractive_index": 2.748, "tauc_gap_ev": 1.457, "bulk_modulus_gpa": 16.457, "shear_modulus_gpa": 9.64, "electronic_dielectric_constant": 7.312, "hse06_gap_between_levels_at_gamma_ev": 1.642, "failures": [], "structure_from_the_learned_potential": {"cubic_cell_side_angstrom": 14.034, "positions_angstrom": {"Ge": [[1.524, 3.975, 8.997], [5.977, 1.635, 11.93], [3.82, 9.89, 9.293], [9.216, 0.299, 9.894], [7.009, 11.074, 3.778], [12.972, 4.302, 11.498], [7.002, 8.267, 10.078], [0.833, 11.787, 12.41], [1.353, 8.549, 3.431], [3.359, 6.358, 0.976], [0.828, 8.995, 6.384], [8.566, 10.329, 1.153], [0.212, 10.944, 8.646], [3.531, 0.528, 9.23], [2.158, 5.12, 6.013], [12.0, 10.27, 0.098], [11.036, 13.069, 2.741], [6.289, 9.526, 6.862], [2.76, 12.461, 1.741], [2.015, 6.264, 11.555], [4.922, 2.93, 1.22], [9.977, 4.813, 4.216], [4.412, 2.602, 6.856], [13.159, 2.897, 6.219], [9.841, 13.126, 6.154], [8.427, 1.964, 2.698], [7.254, 13.652, 0.373], [10.433, 6.382, 9.608], [0.3, 13.048, 1.36], [13.194, 0.797, 4.596], [2.218, 2.227, 3.764], [4.561, 12.835, 6.007], [9.898, 7.412, 13.463], [10.743, 3.902, 0.578], [4.697, 8.382, 12.39], [10.629, 11.518, 10.781], [9.281, 7.376, 6.894], [12.495, 0.033, 9.025], [5.39, 4.346, 10.041]], "S": [[5.967, 6.744, 11.624], [3.107, 5.471, 9.674], [6.054, 3.347, 13.368], [2.584, 8.385, 11.596], [8.006, 3.986, 3.461], [2.316, 2.192, 7.756], [13.093, 11.109, 1.822], [4.167, 2.268, 10.679]], "Se": [[7.864, 8.262, 0.307], [2.645, 2.111, 1.379], [6.837, 13.04, 4.989], [12.924, 0.84, 2.154], [9.884, 0.859, 4.233], [2.602, 7.641, 5.429], [5.443, 11.47, 7.945], [5.688, 9.282, 4.587], [9.23, 5.153, 13.32], [13.204, 10.106, 12.095], [13.706, 6.543, 11.445], [13.932, 13.792, 13.147], [2.552, 10.584, 3.393], [11.465, 7.507, 7.771], [9.601, 1.801, 0.641], [5.359, 13.624, 12.824], [12.149, 12.631, 5.029], [9.297, 10.47, 3.43], [11.124, 4.146, 10.042], [0.59, 3.993, 4.309], [11.64, 4.888, 2.523], [5.504, 10.281, 11.249], [10.329, 8.174, 11.225], [0.222, 5.346, 7.623], [8.376, 12.205, 9.756], [8.613, 9.639, 7.239], [5.046, 5.153, 2.162], [9.99, 11.585, 13.763], [10.397, 0.993, 7.87], [9.048, 6.99, 4.589], [8.321, 5.92, 8.576], [13.292, 8.606, 4.648], [7.899, 2.204, 10.61], [11.654, 8.047, 0.899], [6.2, 1.044, 2.282], [2.63, 11.081, 13.7], [10.913, 3.971, 6.176], [11.192, 0.06, 11.249], [2.735, 4.86, 13.266], [5.523, 0.632, 7.6], [1.167, 6.83, 1.801], [6.375, 11.404, 1.389], [11.932, 11.611, 8.455], [4.496, 8.426, 0.717], [0.419, 8.562, 8.681], [4.367, 2.855, 4.544], [1.348, 11.309, 6.577], [12.842, 3.329, 13.635], [5.517, 4.482, 7.55], [1.552, 0.178, 4.688], [5.202, 7.891, 8.188], [0.577, 2.736, 10.748], [1.54, 12.199, 10.154]]}}, "structure_relaxed_by_dft": {"cubic_cell_side_angstrom": 14.081, "positions_angstrom": {"Ge": [[1.505, 4.113, 8.918], [6.044, 1.967, 12.071], [3.982, 10.024, 9.458], [9.152, 0.507, 9.95], [6.449, 11.664, 3.548], [13.076, 4.324, 11.548], [7.044, 8.28, 10.257], [0.845, 11.82, 12.325], [1.182, 8.719, 3.432], [3.134, 6.599, 1.307], [0.779, 8.946, 6.436], [8.538, 10.303, 1.132], [0.111, 11.009, 8.649], [3.612, 0.768, 9.737], [2.564, 5.093, 5.259], [12.219, 10.07, 0.046], [11.074, 12.851, 2.769], [6.371, 9.656, 7.037], [2.72, 12.548, 1.666], [2.112, 6.266, 11.803], [5.25, 2.849, 1.677], [9.926, 4.609, 4.214], [4.388, 2.53, 6.963], [13.417, 2.879, 6.019], [9.224, 12.87, 5.878], [8.502, 1.708, 2.537], [7.495, 13.501, 13.827], [10.469, 6.429, 9.697], [0.243, 12.989, 1.285], [13.232, 0.63, 4.571], [2.3, 1.977, 3.644], [4.769, 12.856, 6.562], [9.99, 7.344, 13.539], [10.834, 3.846, 0.537], [4.735, 8.396, 12.637], [11.201, 12.301, 11.095], [9.277, 7.272, 6.916], [12.113, 0.158, 8.196], [5.365, 4.659, 9.907]], "S": [[5.996, 6.772, 11.806], [3.043, 5.633, 9.759], [6.231, 3.423, 13.697], [2.621, 8.415, 11.842], [8.0, 3.706, 3.407], [2.359, 2.16, 7.958], [13.279, 10.946, 1.786], [4.224, 2.731, 10.906]], "Se": [[8.078, 8.023, 0.646], [2.918, 1.807, 1.368], [6.823, 13.481, 5.308], [12.913, 0.678, 2.128], [9.92, 0.629, 4.134], [2.541, 7.716, 5.293], [5.892, 11.567, 8.431], [5.325, 9.896, 5.007], [9.321, 5.09, 13.313], [13.456, 9.95, 12.089], [13.854, 6.542, 11.525], [13.736, 13.66, 13.14], [2.504, 10.64, 3.323], [11.479, 7.405, 7.764], [9.779, 1.718, 0.512], [5.4, 13.873, 12.487], [12.228, 12.535, 5.001], [8.861, 10.733, 3.453], [11.194, 4.215, 10.119], [0.677, 3.789, 3.947], [11.603, 4.822, 2.537], [5.585, 10.262, 11.44], [10.371, 8.215, 11.298], [0.312, 5.322, 7.425], [8.69, 12.426, 10.637], [8.724, 9.561, 7.257], [4.091, 5.541, 3.157], [10.153, 11.151, 13.631], [9.687, 0.763, 7.611], [8.899, 6.769, 4.652], [8.338, 5.903, 8.691], [13.217, 8.655, 4.733], [7.96, 2.449, 10.68], [11.874, 7.846, 0.795], [6.52, 0.543, 1.967], [2.829, 11.469, 13.499], [11.109, 3.863, 6.087], [11.448, 0.799, 10.643], [2.871, 4.97, 13.609], [5.568, 0.794, 8.103], [0.878, 7.204, 1.66], [6.56, 11.308, 0.358], [11.838, 11.66, 8.592], [4.59, 8.455, 0.911], [0.341, 8.613, 8.753], [4.487, 2.187, 4.647], [1.302, 11.28, 6.608], [12.984, 3.367, 13.703], [5.3, 4.594, 7.335], [1.525, 0.006, 4.637], [5.241, 7.987, 8.353], [0.606, 2.813, 10.688], [1.447, 12.364, 10.065]]}}, "run_times": ["melt and quench on a learned NEP in LAMMPS, and an anneal on PET-MAD-S 1.6, 6 runs (100 atoms): 791 to 1,553 s each on 4 vCPUs (AMD EPYC).", "r²SCAN+rVV10 relaxation in VASP, 6 runs (100 atoms): 413 to 3,559 s each on 16 vCPUs (AMD EPYC).", "r²SCAN response to a field in VASP, 4 runs (100 atoms): 1,099 to 2,267 s each on 16 vCPUs (AMD EPYC, Intel Xeon).", "r²SCAN+rVV10 force constants in VASP, 4 runs (100 atoms): 463 to 711 s each on 16 vCPUs (AMD EPYC).", "r²SCAN+rVV10 elastic constants in VASP, 6 runs (100 atoms): 854 to 1,488 s each on 16 vCPUs (AMD EPYC, Intel Xeon).", "HSE06 levels in VASP, 4 runs (100 atoms): 123 to 254 s each on 16 vCPUs (AMD EPYC).", "r²SCAN optical spectrum in VASP, 4 runs (100 atoms): 402 to 1,137 s each on 16 vCPUs (AMD EPYC, Intel Xeon)."]}